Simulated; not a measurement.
{"formula": "Fe6OF11", "space_group": "P1", "property": "relaxed structure and formation energy", "method": {"name": "r²SCAN+U (U = 2.5 eV on Fe)", "program": "dft", "known_error": "On oxides and halides with a U in our tests, it missed measured formation enthalpies by 0.03 eV per atom and volumes by 1% on average. Its competing phases and elements may have used any of our builds. Put on one zero, their energies agreed within 0.13 meV per atom in nine of ten, but about one magnetic run in fifty ended in another state."}, "notes": ["DFT took every step of the relaxation. No distortion of lower symmetry was looked for, except any that an order of spins or orbitals brings, so the crystal may be unstable against one.", "The hull is built from a list of measured and predicted phases of these elements, in the same method. Most of those were relaxed by a learned potential and then loosely by DFT, which in a few left the potential's cell as it was.", "The energies of the metals with a U, and of O₂, F₂ and Cl₂, each have a shift that is fitted to measured formation enthalpies.", "In our tests on fluorides of Cr and Co, the method favoured the metal's higher valence by about 0.2 eV per metal atom, which bears on the energy above the hull.", "A label such as Fe1 counts that element's sites, in the structure's order.", "The formation energy is relative to Fe's fitted energy, O₂'s fitted energy and F₂'s fitted energy.", "In our tests on five chlorides and bromides, the gap in r²SCAN with a U was up to 1.5 eV too narrow. We have tested no fluoride, whose gap may be several eV too narrow.", "r²SCAN+U can choose the wrong magnetic order, or give one to a crystal that really has none.", "With a U, an order of the d orbitals can distort a crystal far more than it really does."], "caution": "Some of these results are doubtful; see the notes after them.", "values": {"formation_energy_eV_per_atom": -2.445, "energy_above_hull_meV_per_atom": 22, "band_gap_eV": 1.16, "density_g_per_cm3": 4.3, "volume_Å3_per_atom": 12.02, "magnetic_order": "ferrimagnetic", "kind_of_order_is_decided_in_this_method": true, "net_moment_μB_per_formula_unit": 1.0, "dimensions_of_bonding": 3, "is_polar": true, "nearest_neighbours_Å": {"Fe–O": 1.81, "Fe–F": 1.98}, "neighbours": {"Fe1 and Fe3": "1 O at 1.81 to 1.90 Å and 5 F at 1.98 to 2.15 Å [FeOF₅ octahedron, uneven bonds, angles 76 to 104°]", "Fe2, Fe4 and Fe5": "6 F at 1.98 to 2.17 Å [FeF₆ octahedron, angles 73 to 105°]", "Fe6": "5 F at 2.00 to 2.24 Å and 1 O at 2.05 Å [FeF₅O octahedron, uneven bonds, angles 76 to 106°]", "O": "3 Fe (1 at 1.81, 1 at 1.90 and 1 at 2.05 Å)", "F1, F2, F3, F4, F5, F6, F8, F9 and F10": "3 Fe at 1.98 to 2.17 Å", "F7 and F11": "3 Fe at 2.01 to 2.24 Å"}, "shortest_distances_of_other_pairs_Å": {"Fe–Fe": 3.05}, "lowest_mixture_of_other_formulas": [{"formula": "FeF2", "space_group": "P4_2/mnm", "share_of_atoms": 0.833, "formation_energy_eV_per_atom": -2.537, "structure_is_from": "the Materials Project"}, {"formula": "Fe2O3", "space_group": "R-3c", "share_of_atoms": 0.093, "formation_energy_eV_per_atom": -1.703, "structure_is_from": "the Materials Project"}, {"formula": "FeF3", "space_group": "R-3c", "share_of_atoms": 0.074, "formation_energy_eV_per_atom": -2.638, "structure_is_from": "the Materials Project"}], "energy_above_that_mixture_meV_per_atom": 22}, "structure": {"cell": {"a": 5.716, "b": 5.736, "c": 7.441, "alpha": 74.1, "beta": 73.67, "gamma": 70.65}, "sites": [["Fe", "1a", 0, 0, 0], ["Fe", "1a", 0.004, 0.0242, 0.4831], ["Fe", "1a", 0.3115, 0.3894, 0.151], ["Fe", "1a", 0.3352, 0.3537, 0.6524], ["Fe", "1a", 0.6716, 0.6846, 0.8216], ["Fe", "1a", 0.6798, 0.6968, 0.3135], ["O", "1a", 0.0327, 0.6836, 0.1434], ["F", "1a", 0.0993, 0.1318, 0.1792], ["F", "1a", 0.2402, 0.2524, 0.454], ["F", "1a", 0.3033, 0.7228, 0.4849], ["F", "1a", 0.351, 0.9814, 0.829], ["F", "1a", 0.4378, 0.4553, 0.8456], ["F", "1a", 0.5681, 0.6034, 0.1179], ["F", "1a", 0.6355, 0.0901, 0.1395], ["F", "1a", 0.7052, 0.3267, 0.4838], ["F", "1a", 0.7587, 0.7981, 0.5246], ["F", "1a", 0.8941, 0.9336, 0.7883], ["F", "1a", 0.9636, 0.3698, 0.8309]], "relaxed_in": "r²SCAN+U (U = 2.5 eV on Fe)", "before_relaxation": {"source": "a calculated one from the Materials Project", "space_group": "C2", "cell": {"a": 9.439, "b": 6.811, "c": 7.602, "beta": 111.37}, "sites": [["Fe", "2a", 0, 0, 0], ["Fe", "2b", 0, 0.0234, 0.5], ["Fe", "4c", 0.1508, 0.53, 0.1527], ["Fe", "4c", 0.1692, 0.5256, 0.6689], ["O", "2a", 0, 0.712, 0], ["F", "2a", 0, 0.3071, 0], ["F", "4c", 0.0666, 0.518, 0.3667], ["F", "4c", 0.0997, 0.0262, 0.3051], ["F", "4c", 0.1763, 0.2207, 0.6736], ["F", "4c", 0.1762, 0.8287, 0.6749], ["F", "4c", 0.2376, 0.0201, 0.0308]]}}, "notes_on_the_results": {"notes": ["The crystal's relaxation began in space group C2 with 18 atoms in the primitive cell, and didn't keep that symmetry.", "Through their 1 O and 5 F, Fe1, Fe3 and Fe6 each share edges with 2 Fe, and corners with 8 Fe (Fe–O/F–Fe 124 to 141°). Through their 6 F, Fe2, Fe4 and Fe5 each share edges with 2 Fe, and corners with 8 Fe (Fe–F–Fe 123 to 133°).", "Started from a learned potential's guess instead, DFT relaxes the crystal into another form, which isn't clearly lower.", "Another structure of this formula, one from the Materials Project in space group Cm, is level with the crystal, and has nearly the same volume.", "Occupations of the d shells' natural orbitals, out of 1 for each spin, with U = 2.5 eV on Fe: Fe3, majority 1.00 × 2, 0.99 × 2, 0.98 and minority 0.99, 0.12, 0.05 × 2, 0.04; Fe4, majority 1.00 × 4, 0.99 and minority 0.99, 0.10, 0.05, 0.03 × 2; Fe6, majority 1.00 × 3, 0.99 × 2 and minority 0.98, 0.10, 0.06, 0.04, 0.02; Fe1, majority 1.00 × 2, 0.99 × 3 and minority 0.27, 0.17, 0.16, 0.11, 0.05. Other sites are left out.", "The electrons with a U may settle in several states, and this is the lowest that a search found in this cell. The orbitals with a U have less symmetry than the starting structure, and the atoms were free to follow.", "Whether the band gap is direct is left open, since the calculated cell is nearly 3 copies of a smaller one, whose bands it folds together."]}, "run_times": {"relaxation_and_ground_state": ["The learned potential PET-OMat, first guess at the structure, which DFT may not use (18 atoms): 13 s on 4 vCPUs (Intel Xeon).", "r²SCAN+U single point, 29 runs (18 atoms): from 18 s (60 k-points, light settings) to 2.7 min (48 k-points, spin-polarised) on 4 vCPUs (Intel Xeon), summing to 34 min.", "r²SCAN+U single point, 120 runs (spin-polarised): from 7 s (18 atoms, 60 k-points, light settings) to 5.7 min (18 atoms, 210 k-points) on 16 vCPUs, summing to 1.7 h.", "r²SCAN+U search for the lowest filling of the orbitals, 5 runs (18 atoms, spin-polarised, light settings): from 53 s (16 k-points) to 17 min (15 k-points) on 4 vCPUs, summing to 39 min.", "r²SCAN+U relaxation, 15 runs (spin-polarised): from 29 s (18 atoms, 45 k-points, 5 steps) to 5.7 min (18 atoms, 96 k-points, 7 steps) on 16 vCPUs, summing to 28 min.", "r²SCAN+U single point, 2 runs (18 atoms, 60 k-points, spin-polarised, light settings): 43 to 64 s each on 16 vCPUs (Intel Xeon).", "r²SCAN+U single point with band energies, 2 runs (18 atoms, 210 k-points, spin-polarised): 53 s (bands at 75 k-points) and 2.1 min (bands at 181 k-points) on 16 vCPUs (Intel Xeon).", "Together these used 40 vCPU-hours."]}}